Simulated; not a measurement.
{"formula": "Ag2S", "space_group": "P4/nmm", "property": "second-order optical susceptibility", "method": {"name": "the symmetry of the structure as r²SCAN relaxed it, within 0.03 Å", "program": "dft", "known_error": "It is exact for that structure, but the relaxation can lose a weak distortion, and can't find one that the starting structure's symmetry forbids."}, "notes": ["The remaining notes are on the crystal's structure and ground state.", "r²SCAN puts Cu's and Ag's filled d levels too high, so such a compound's gap is typically 0.6 to 1.1 eV too narrow, and can close."], "values": {"powder_d_pm_per_V": 0.0, "largest_d_with_pump_and_harmonic_polarised_alike_pm_per_V": 0.0}, "structure": {"origin_choice": 2, "cell": {"a": 5.816, "c": 4.005}, "sites": [["Ag", "4d", 0, 0, 0], ["S", "2c", 0.25, 0.25, 0.3277]], "relaxed_in": "r²SCAN", "starting_structure": "a calculated one from the Materials Project"}, "ground_state": {"method": "r²SCAN", "program": "dft", "energy_above_hull_meV_per_atom": 15, "magnetic_order": "none"}, "notes_on_the_results": {"notes": ["It is zero, since the crystal has an inversion centre.", "The remaining notes are on the crystal's structure and ground state.", "The crystal's relaxation began in space group P2_1 with 6 atoms in the primitive cell, and ended within 0.03 Å of the higher symmetry of space group P4/nmm.", "The crystal lies 15 meV per atom above another structure of this formula, one from the Materials Project in space group Cmcm."]}}